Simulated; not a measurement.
{"formula": "La5AgIn4", "space_group": "P4/mmm", "property": "orbital make-up of the electronic states", "method": {"name": "r²SCAN, with Löwdin's projections of the states", "program": "our DFT code", "known_error": "In our tests on 61 crystals, our DFT code and VASP agreed within 0.05 eV on a centre and 1 point on a share nine times in ten, but another choice of orbitals often changes a share by 10 to 60% of itself, and typically moves a centre by 0.1 eV, or by 0.3 for an early metal's d and 0.7 for a metal's p."}, "notes": ["Our DFT code projects the states on free atoms' orbitals, made orthogonal by Löwdin's method, and our own script averages over energy, so counts and shares are approximate.", "A shell's centre is the mean energy of the middle 80% of its filled states, over all its element's atoms, and its marks are the means around their 10% and 90% points. Its count includes its share of the bonds, so a formally empty shell has one too.", "Energies are from the Fermi level, and states are counted down to −12 eV, or −17 for La 5d, In 5s and In 5p. A shell may have gaps between its marks, so its centre is a mean and needn't be a level. Weight in a distant band can pull a mark far out, and the centre too.", "Densities of states are of both spins, and are converged to about 5%, except beside narrow peaks and in dips. Those at the Fermi level are averaged over about 0.1 eV, so beside a steep edge they take in its tail.", "The rest of the states lies in shells that aren't named, such as most elements' outer s, or in no orbital, as between the atoms. Most metals' empty p shells aren't projected on, so their neighbours' counts and shares take in part of that weight.", "The d shell of La is wide enough to take in part of the neighbours' states, so its weight in the filled states and at the Fermi level can be too high.", "The f shell of La is empty in the free atom, so its count is mixed in from other states, and its weight in the filled states and at the Fermi level depends much on the projection.", "These states are calculated without spin–orbit coupling, which would split In 5p."], "caution": "The crystal's structure or ground state is in some doubt; see the notes after the results.", "structure": {"cell": {"a": 3.754, "c": 21.474}, "sites": [["La", "1a", 0, 0, 0], ["La", "2g", 0, 0, 0.2044], ["La", "2g", 0, 0, 0.4074], ["Ag", "1d", 0.5, 0.5, 0.5], ["In", "2h", 0.5, 0.5, 0.1027], ["In", "2h", 0.5, 0.5, 0.3085]], "relaxed_in": "r²SCAN", "starting_structure": "a calculated one from the Alexandria database"}, "values": {"filled_shells": {"La 5d": {"electrons_per_atom": 2.2, "centre_eV": -1.69, "lower_mark_eV": -5.2, "upper_mark_eV": -0.3}, "La 4f": {"electrons_per_atom": 0.1, "centre_eV": -1.03, "lower_mark_eV": -3.8, "upper_mark_eV": -0.2}, "Ag 4d": {"electrons_per_atom": 9.7, "centre_eV": -5.0, "lower_mark_eV": -5.2, "upper_mark_eV": -4.7}, "In 5s": {"electrons_per_atom": 1.2, "centre_eV": -5.29, "lower_mark_eV": -6.2, "upper_mark_eV": -3.4}, "In 5p": {"electrons_per_atom": 2.0, "centre_eV": -1.41, "lower_mark_eV": -3.7, "upper_mark_eV": -0.4}}, "states_at_the_fermi_level_per_eV_per_atom": 0.6, "mean_states_per_eV_per_atom_in_ranges_from_the_fermi_level": {"−1.5 to 0 eV": 0.79, "−0.3 to 0 eV": 0.71, "0 to 0.3 eV": 0.7, "0 to 1.5 eV": 1.08}, "shares_at_the_fermi_level_percent": {"La 5d": 63, "In 5p": 21, "La 4f": 7, "In 5s": 2, "Ag 4d": 1, "the rest": 7}, "states_at_the_fermi_level_per_eV_per_atom_of_its_element": {"La 5d": 0.75, "La 4f": 0.084, "Ag 4d": 0.044, "In 5s": 0.033, "In 5p": 0.31}}, "ground_state": {"method": "r²SCAN", "program": "our DFT code", "energy_above_hull_meV_per_atom": 20, "magnetic_order": "ferrimagnetic", "kind_of_order_is_decided_in_this_method": false}, "notes_on_the_results": {"notes": ["Within 1.5 eV of the Fermi level the density of states, per eV and atom and averaged over about 0.1 eV, is highest (1.96) at the upper end of that range. Within 1.5 eV of the Fermi level it is lowest (0.60) at the Fermi level.", "The remaining notes are on the crystal's structure and ground state.", "The magnetic order is undecided, since the lowest states are too close to rank with confidence. DFT often gives a metal weak moments that the real one lacks, so this one's may not be real."]}, "run_times": {"this_property": ["Our DFT code, r²SCAN single point with density of states (10 atoms, 300 k-points, 972-point k-mesh for the density of states, spin-polarised): 61 s on 16 vCPUs (AMD EPYC)."]}}